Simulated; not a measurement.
{"formula": "BaAg2Se2", "space_group": "P-3m1", "property": "spin–orbit splittings at the band edges", "method": {"name": "r²SCAN with spin–orbit coupling", "program": "dft", "known_error": "In our tests on 11 semiconductors with no atom heavier than tellurium, r²SCAN's split-off energies were typically 5% under the measured ones (in Carrier and Wei, arXiv:cond-mat/0403409), while its gaps are usually too narrow, and its spin splittings have had only one test against measurement (Sakano et al., arXiv:1205.3005)."}, "notes": ["The bands, and so the gap, were made self-consistent with spin–orbit coupling, with no atom moved.", "The crystal has an inversion, which with time reversal keeps every level twofold, so no band's spins are split.", "The remaining notes are on the crystal's structure and ground state.", "r²SCAN+rVV10 puts Cu's and Ag's filled d levels too high, so such a compound's gap is typically 0.6 to 1.1 eV too narrow, and can close."], "caution": "The crystal's structure or ground state is in some doubt; see the notes after the results.", "structure": {"cell": {"a": 4.512, "c": 7.425}, "sites": [["Ag", "2d", "1/3", "2/3", 0.3744], ["Ba", "1a", 0, 0, 0], ["Se", "2d", "1/3", "2/3", 0.7434]], "relaxed_in": "r²SCAN+rVV10", "starting_structure": "a calculated one from the Alexandria database"}, "values": {"r²SCAN_gap_without_the_coupling_eV": 1.13, "r²SCAN_gap_with_the_coupling_eV": 1.04, "valence_top_at": "Γ", "conduction_bottom_at": "Γ", "valence_split_off_energy_eV": 0.21, "valence_spin_splitting_meV": 0, "valence_spin_splitting_coefficient_α_eV_Å": 0, "conduction_spin_splitting_meV": 0, "conduction_spin_splitting_coefficient_α_eV_Å": 0}, "ground_state": {"method": "r²SCAN+rVV10", "program": "dft", "energy_above_hull_meV_per_atom": 18, "magnetic_order": "none"}, "notes_on_the_results": {"notes": ["Without the coupling, the valence edge at Γ has three levels within 154 meV. With it, the second pair of levels there lies 96 meV lower than the first, and the third 302 meV lower. That fits one threefold level which the crystal field has split, with a split-off energy of 215 meV, though the levels' orbitals weren't examined.", "Without the coupling, the conduction edge isn't a threefold level that lies clear of the other bands, so it gets no split-off energy.", "The remaining notes are on the crystal's structure and ground state.", "The crystal lies 18 meV per atom above another structure of this formula, one built by analogy with a form of BaAg₂Te₂, in space group Pnma."]}, "run_times": {"this_property": ["r²SCAN single point, 2 runs (5 atoms): 5 s (75 k-points) and 6 s (320 k-points) on 4 vCPUs (AMD EPYC).", "r²SCAN single point with band energies, 2 runs (5 atoms, 75 k-points): 6 s (bands at 7 k-points) and 11 s (bands at 68 k-points) on 4 vCPUs (AMD EPYC).", "r²SCAN+SOC single point with band energies (5 atoms, 75 k-points, with a search for the band edges over many further k-points): 7 s on 16 vCPUs (AMD EPYC).", "Together these used 3.7 vCPU-minutes."]}}